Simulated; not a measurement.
{"material": "amorphous SiO₂/largely crystalline HfO₂ with an oxide layer of 75% Dy and 25% Y", "family": "dipole layers between amorphous silica and largely crystalline hafnia", "design": {"dopant": "Y", "codopant": "Dy", "share": 75}, "added_cations_1e14_per_cm2": {"Dy": 5.44, "Y": 1.81}, "method": "Learned potentials made this structure. NEP89 quenched the two films, and PET-MAD relaxed them, and then, with every mass set to 25 u, melted the middle of the stack at 5000 K, held it at 3200 K for 4.5 ps, cooled it to 1400 K in 9 ps and then to 100 K, and relaxed it. r²SCAN in our DFT code at 500 eV (PAW, Γ point, dipole correction) then relaxed it for up to 12 steps, towards 0.12 eV/Å. Atoms tagged 0 stayed where the potentials put them, and those tagged 2 moved as one body. The undoped stacks' and crystalline oxides' values were calculated beforehand in our DFT code, with the same PAW files. A threshold shift is the vacuum step of a blank, which is the same stack with a layer of HfO₂, less this stack's. The learned potential is poor for open 4f shells, so it melted Y in place of Dy, and only the DFT relaxation tells the two apart. There Dy is trivalent, with its 4f electrons held in the core, so their levels are left out of the gap.", "check_against_measurements": "This method missed its check: for six elements, differences between mean shifts were 0.32 V off, where 0.25 was allowed and predicting no change gives 0.44. That supports a large change's direction, and not its size. The other quantities are unchecked. Measured with Dy alone, in other stacks: about −0.25 V from a 1 nm cap, of which an unknown share reached the interface (Van Elshocht et al., Journal of Vacuum Science and Technology B 27, 209, 2009). Measured with Y alone, in other stacks: −0.14 V for 0.1 nm of its oxide, and −0.22 V for 0.7 nm (Zheng et al., IEEE Transactions on Electron Devices, 2022).", "limits": "There is no silicon channel, gate metal or fixed charge, and the layer was put at the interface by hand. The potentials have no explicit long-range electrostatics. PET-MAD's energies favour large dipoles more than r²SCAN's do, so it probably exaggerates differences between layers. The slab's free faces can set its gap. The melt's height is fixed by an assumed volume for each oxide, which the added thickness mostly repeats.", "note": "This is one small glass. Its step scatters from glass to glass by 0.6 to 1.2 V, depending on the layer, so only the mean of many is a prediction. A state's shares are as our DFT code divides it among the atoms, and another division would give other shares.", "caution": "Some of these results are doubtful; see the notes after them.", "zero_of_the_shifts": "The blank only adds HfO₂ to HfO₂, which should shift nothing, yet its vacuum step lies 0.26 ± 0.05 V from that of the stack with no layer, for an unknown cause. So the zero of these shifts is unsure by about that much, and those from the blank were mostly more negative than the measured ones.", "threshold_shift_of_all_cells_V": {"mean": -0.321, "standard_error": 0.068, "cells": 128, "mean_from_the_stack_with_no_layer": -0.056}, "r2SCAN": {"vacuum_step_hafnia_less_silica_eV": -1.565, "slab_gap_eV": 3.622, "highest_filled_state_shares": {"Si": 0.0, "O": 0.95, "Hf": 0.04, "Dy": 0.0, "Y": 0.0}, "lowest_empty_state_shares": {"Si": 0.0, "O": 0.39, "Hf": 0.61, "Dy": 0.0, "Y": 0.0}, "threshold_shift_V": -0.276, "largest_force_left_eV_per_angstrom": 0.445, "dopants": {"Dy": {"effective_coordination_number": 5.3, "oxygen_bond_angstrom": 2.263, "share_of_its_oxygens_on_Si": 0.42, "share_of_its_oxygens_on_Hf": 0.62}, "Y": {"effective_coordination_number": 5.88, "oxygen_bond_angstrom": 2.332, "share_of_its_oxygens_on_Si": 0.36, "share_of_its_oxygens_on_Hf": 0.64}}, "Si_O_Si_bridges": 42, "oxygens_on_one_Si": 12, "O_O_bonds": 0}, "structure_from_the_learned_potentials": {"cell_angstrom": [10.5, 10.5, 29.0], "elements": "Si O O O O Si Si O O O Si O Si O O Si Si O Si Si O O O O O O O Si O O Si O O O O O O O Si O Si Si O O Si O Si O O O O Si O O O O Si O O O Si O O Si O O Si O O Si Si Si O O O O Hf O O Hf Hf O O O O O Hf O O O O O Hf O O O Hf O O O O O O Hf O O Hf Hf Hf O O O O O Hf O O Hf Hf Hf O O Hf O O Hf O O O O Hf Hf O O Hf O Hf O Hf Hf O Hf Hf O O Dy O O Dy O O O O Dy O Dy Dy O Dy Y Y O O O", "tags": "11111010010010001101010101001101001111001001101010010010000111100101101111211121121112111212112221221111212212122111111222222121212211222212222211111111111111111111", "positions_angstrom": [[1.118, 2.578, 12.347], [6.148, 5.641, 12.017], [1.662, 7.132, 11.894], [6.754, 8.165, 12.277], [0.027, 6.09, 14.533], [1.683, 9.349, 5.817], [9.153, 6.885, 9.49], [3.358, 4.165, 8.413], [4.925, 0.256, 5.574], [8.255, 8.035, 10.124], [9.61, 0.079, 6.001], [5.833, 0.377, 8.041], [4.026, 2.143, 11.433], [0.012, 7.313, 8.693], [5.95, 8.423, 5.245], [5.747, 9.278, 8.311], [8.404, 2.852, 9.793], [5.231, 3.144, 11.944], [7.364, 8.308, 6.089], [6.609, 4.07, 11.863], [2.105, 6.207, 7.66], [0.327, 4.018, 12.065], [8.967, 1.576, 5.823], [5.798, 7.057, 14.4], [4.511, 8.769, 7.366], [5.666, 8.739, 9.822], [7.072, 8.589, 7.673], [4.584, 9.181, 5.772], [8.737, 1.838, 11.01], [2.746, 2.76, 12.358], [1.116, 0.447, 8.122], [4.268, 0.689, 12.056], [8.209, 4.13, 6.513], [3.106, 8.949, 5.094], [8.317, 5.599, 15.822], [3.461, 5.311, 12.601], [7.174, 3.77, 10.342], [7.314, 10.306, 10.934], [8.014, 2.541, 6.745], [8.266, 6.064, 8.414], [5.667, 6.981, 12.787], [0.682, 6.831, 7.289], [0.907, 7.991, 6.21], [9.89, 9.995, 11.512], [6.979, 8.759, 10.766], [1.533, 2.036, 8.107], [8.544, 0.439, 11.773], [8.243, 2.182, 8.317], [1.448, 4.937, 9.886], [2.145, 10.183, 7.129], [6.48, 2.259, 6.338], [0.875, 0.037, 11.073], [10.131, 0.107, 7.559], [10.202, 5.732, 6.633], [7.701, 3.811, 13.007], [7.892, 6.78, 5.92], [8.597, 5.654, 6.864], [3.987, 2.076, 7.147], [8.492, 9.428, 5.682], [9.638, 6.023, 10.791], [0.06, 4.705, 10.597], [3.507, 6.369, 10.049], [9.739, 3.736, 9.62], [5.31, 1.259, 6.778], [0.48, 10.253, 5.123], [3.626, 2.098, 9.851], [3.064, 2.584, 8.345], [1.263, 10.195, 9.553], [4.288, 7.652, 12.217], [2.675, 5.5, 8.98], [3.146, 6.567, 11.674], [9.365, 6.781, 15.498], [0.409, 2.026, 13.653], [5.526, 1.244, 18.647], [1.953, 9.352, 22.092], [0.908, 1.651, 11.051], [5.206, 9.757, 19.318], [10.459, 7.898, 19.747], [8.951, 9.352, 22.091], [1.492, 5.544, 16.288], [2.013, 7.392, 19.863], [3.703, 9.026, 23.905], [2.104, 6.306, 18.216], [7.415, 2.935, 20.362], [1.854, 9.218, 18.805], [1.948, 1.38, 21.891], [2.027, 1.013, 19.549], [10.453, 7.147, 16.73], [3.55, 5.447, 20.267], [5.452, 4.101, 22.091], [0.631, 2.708, 19.621], [8.953, 4.104, 22.094], [1.952, 4.28, 19.387], [4.128, 7.99, 19.731], [3.702, 1.333, 23.845], [0.201, 6.585, 23.856], [3.704, 10.465, 22.374], [3.111, 1.361, 14.85], [7.202, 6.584, 23.85], [1.953, 4.104, 22.089], [2.351, 8.745, 14.638], [7.098, 9.792, 20.273], [3.694, 0.084, 20.308], [5.48, 2.724, 19.921], [0.205, 3.774, 23.904], [7.158, 6.797, 19.799], [5.452, 7.88, 23.481], [0.201, 10.467, 22.375], [9.265, 2.086, 20.012], [7.201, 3.774, 23.906], [1.52, 3.973, 14.94], [0.201, 9.028, 23.904], [8.95, 1.38, 21.894], [9.451, 2.582, 15.876], [3.326, 10.318, 13.635], [2.564, 1.237, 17.654], [4.912, 9.715, 14.646], [8.72, 0.925, 16.603], [8.47, 8.243, 20.042], [8.951, 7.88, 23.482], [8.953, 6.632, 21.897], [3.703, 6.584, 23.853], [5.451, 2.629, 23.48], [5.45, 1.379, 21.894], [0.202, 1.334, 23.847], [0.117, 8.872, 17.852], [7.2, 9.025, 23.905], [0.594, 5.372, 20.303], [5.45, 6.627, 21.897], [5.676, 4.357, 18.747], [8.952, 2.629, 23.48], [1.951, 7.881, 23.485], [5.358, 6.652, 17.428], [8.681, 8.998, 18.203], [0.202, 5.219, 22.382], [5.453, 9.351, 22.089], [3.703, 5.218, 22.38], [7.203, 1.333, 23.852], [5.25, 6.321, 19.397], [7.202, 5.216, 22.379], [1.951, 6.632, 21.9], [1.952, 2.629, 23.477], [7.203, 10.467, 22.378], [3.702, 3.775, 23.905], [6.975, 0.388, 15.92], [4.213, 7.904, 15.898], [1.758, 9.928, 12.275], [3.253, 5.906, 15.58], [1.272, 2.024, 16.052], [5.148, 3.328, 15.756], [1.484, 3.923, 17.444], [8.494, 1.483, 18.388], [3.332, 2.764, 19.861], [6.296, 4.883, 16.638], [4.803, 9.484, 17.416], [3.595, 4.001, 14.241], [7.08, 9.371, 14.343], [8.219, 0.372, 13.323], [0.69, 8.187, 13.379], [9.55, 3.888, 14.137], [4.792, 1.062, 16.483], [8.937, 8.155, 14.764], [0.071, 0.332, 20.233], [0.012, 10.497, 16.602]]}, "structure_after_r2SCAN": {"cell_angstrom": [10.5, 10.5, 29.0], "elements": "Si O O O O Si Si O O O Si O Si O O Si Si O Si Si O O O O O O O Si O O Si O O O O O O O Si O Si Si O O Si O Si O O O O Si O O O O Si O O O Si O O Si O O Si O O Si Si Si O O O O Hf O O Hf Hf O O O O O Hf O O O O O Hf O O O Hf O O O O O O Hf O O Hf Hf Hf O O O O O Hf O O Hf Hf Hf O O Hf O O Hf O O O O Hf Hf O O Hf O Hf O Hf Hf O Hf Hf O O Dy O O Dy O O O O Dy O Dy Dy O Dy Y Y O O O", "tags": "11111010010010001101010101001101001111001001101010010010000111100101101111211121121112111212112221221111212212122111111222222121212211222212222211111111111111111111", "positions_angstrom": [[1.146, 2.599, 12.271], [6.146, 5.685, 11.944], [1.676, 7.261, 11.785], [6.762, 8.242, 12.232], [0.116, 6.159, 14.316], [1.683, 9.349, 5.817], [9.154, 6.884, 9.484], [3.358, 4.165, 8.413], [4.925, 0.256, 5.574], [8.25, 8.027, 10.112], [9.61, 0.079, 6.001], [5.833, 0.377, 8.041], [4.075, 2.142, 11.372], [0.012, 7.313, 8.693], [5.95, 8.423, 5.245], [5.747, 9.278, 8.311], [8.418, 2.883, 9.77], [5.242, 3.177, 11.92], [7.364, 8.308, 6.089], [6.621, 4.108, 11.806], [2.105, 6.207, 7.66], [0.326, 4.019, 12.029], [8.967, 1.576, 5.823], [5.914, 7.047, 14.341], [4.511, 8.769, 7.366], [5.639, 8.73, 9.814], [7.072, 8.589, 7.673], [4.584, 9.181, 5.772], [8.753, 1.88, 10.99], [2.77, 2.769, 12.221], [1.116, 0.447, 8.122], [4.345, 0.696, 11.992], [8.209, 4.13, 6.513], [3.106, 8.949, 5.094], [8.356, 5.632, 15.532], [3.418, 5.35, 12.444], [7.17, 3.797, 10.285], [7.365, 10.336, 10.735], [8.014, 2.541, 6.745], [8.266, 6.064, 8.414], [5.702, 7.034, 12.73], [0.682, 6.831, 7.289], [0.907, 7.991, 6.21], [9.914, 10.025, 11.501], [6.981, 8.792, 10.708], [1.533, 2.036, 8.107], [8.529, 0.447, 11.676], [8.243, 2.182, 8.317], [1.446, 4.974, 9.886], [2.145, 10.183, 7.129], [6.48, 2.259, 6.338], [0.887, 0.079, 11.034], [10.131, 0.107, 7.559], [10.202, 5.732, 6.633], [7.697, 3.846, 12.952], [7.892, 6.78, 5.92], [8.597, 5.654, 6.864], [3.987, 2.076, 7.147], [8.492, 9.428, 5.682], [9.622, 6.021, 10.785], [0.056, 4.718, 10.582], [3.526, 6.416, 9.988], [9.75, 3.765, 9.574], [5.31, 1.259, 6.778], [0.48, 10.253, 5.123], [3.675, 2.066, 9.802], [3.064, 2.584, 8.345], [1.277, 10.174, 9.536], [4.297, 7.699, 12.224], [2.675, 5.5, 8.98], [3.144, 6.656, 11.598], [9.438, 6.805, 15.288], [0.486, 2.044, 13.596], [5.793, 1.599, 18.347], [2.235, 9.769, 21.746], [0.897, 1.685, 10.968], [5.495, 10.134, 19.07], [10.795, 8.262, 19.405], [9.234, 9.769, 21.745], [1.71, 5.81, 15.897], [2.384, 7.79, 19.533], [3.986, 9.443, 23.559], [2.327, 7.269, 17.542], [7.668, 3.505, 20.052], [2.133, 9.704, 18.548], [2.231, 1.797, 21.545], [2.237, 1.251, 19.268], [10.447, 7.165, 16.535], [3.731, 5.932, 19.836], [5.734, 4.518, 21.745], [0.893, 3.041, 19.385], [9.235, 4.521, 21.748], [2.21, 4.531, 19.154], [4.436, 8.366, 19.489], [3.984, 1.75, 23.499], [0.483, 7.002, 23.509], [3.986, 10.882, 22.028], [3.221, 1.453, 14.664], [7.485, 7.001, 23.504], [2.236, 4.521, 21.743], [2.301, 8.774, 14.632], [7.427, 10.201, 19.946], [3.972, 0.477, 19.998], [5.722, 3.123, 19.55], [0.487, 4.191, 23.558], [7.475, 7.316, 19.456], [5.734, 8.297, 23.135], [0.484, 10.884, 22.029], [9.451, 2.591, 19.712], [7.483, 4.191, 23.56], [1.677, 4.122, 14.734], [0.484, 9.445, 23.558], [9.232, 1.797, 21.548], [9.649, 2.6, 15.817], [3.381, 10.345, 13.563], [2.802, 1.685, 17.431], [4.95, 9.74, 14.572], [8.954, 0.856, 16.598], [8.833, 8.711, 19.713], [9.234, 8.297, 23.135], [9.236, 7.048, 21.551], [3.986, 7.001, 23.507], [5.734, 3.046, 23.134], [5.732, 1.796, 21.548], [0.484, 1.751, 23.501], [0.559, 8.97, 17.456], [7.483, 9.442, 23.559], [0.93, 5.805, 19.918], [5.732, 7.044, 21.551], [5.838, 4.758, 18.389], [9.235, 3.046, 23.134], [2.234, 8.298, 23.138], [5.647, 7.102, 17.2], [9.096, 9.402, 17.819], [0.485, 5.636, 22.036], [5.736, 9.768, 21.742], [3.985, 5.635, 22.033], [7.485, 1.75, 23.505], [5.603, 6.703, 19.099], [7.485, 5.633, 22.033], [2.233, 7.048, 21.554], [2.235, 3.046, 23.13], [7.486, 10.884, 22.031], [3.984, 4.192, 23.558], [7.204, 0.459, 15.84], [4.15, 8.128, 15.988], [1.798, 10.01, 12.229], [3.636, 5.91, 15.434], [1.396, 2.213, 15.861], [5.319, 3.435, 15.436], [1.654, 4.421, 17.248], [8.671, 1.722, 18.252], [3.653, 3.147, 19.639], [6.171, 5.276, 16.094], [4.934, 9.81, 17.249], [3.709, 3.996, 14.018], [7.127, 9.381, 14.351], [8.121, 0.355, 13.196], [0.652, 8.301, 13.259], [9.544, 3.881, 14.096], [5.006, 1.321, 16.224], [9.008, 8.188, 14.56], [0.315, 0.672, 19.97], [0.364, 10.635, 16.33]]}, "notes_on_the_results": {"known_limit": "Where our DFT code holds a lanthanide's 4f shell in the core, it uses pslibrary's PAW files with an added f projector. That projector was set by agreement with VASP, so a repeat in VASP isn't wholly independent. "}, "run_times": ["melt and quench of 2 cells with the learned potential PET-MAD, 64 runs (164 atoms): 2,912 to 4,964 s each on 4 vCPUs (AMD EPYC, Intel Xeon).", "r²SCAN relaxation in our DFT code, 128 runs (164 atoms): 131 to 1,145 s each on 16 vCPUs (AMD EPYC, Intel Xeon).", "HSE06 single point in our DFT code, 4 runs (164 atoms): 548 to 1,209 s each on 16 vCPUs (AMD EPYC, Intel Xeon)."]}